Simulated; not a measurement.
{"formula": "C16H17F3N2O2", "space_group": "P-1", "property": "band gap", "method": {"name": "HSE06, without phonons or spin–orbit coupling, but for the values that name the coupling", "program": "dft", "known_error": ""}, "notes": ["Coordinates of k are in the reciprocal axes of the conventional cell."], "values": {"band_gap_eV": 3.36, "gap_type": "indirect, but nearly direct", "valence_top_at": "zone-boundary point k = (0.5, 0, −0.5)", "conduction_bottom_at": "Γ", "least_direct_gap_eV": 3.38, "least_direct_gap_at": "Γ", "band_gap_with_spin_orbit_eV": 3.36}, "structure": {"cell": {"a": 8.929, "b": 9.39, "c": 10.172, "alpha": 74.4, "beta": 87.4, "gamma": 61.73}, "sites": [["C", "2i", 0.0532, 0.155, 0.2285], ["C", "2i", 0.0867, 0.1715, 0.0914], ["C", "2i", 0.1159, 0.8184, 0.7266], ["C", "2i", 0.1843, 0.1041, 0.3283], ["C", "2i", 0.1571, 0.9544, 0.731], ["C", "2i", 0.1945, 0.5537, 0.6654], ["C", "2i", 0.2191, 0.5261, 0.2449], ["C", "2i", 0.2203, 0.6979, 0.6698], ["C", "2i", 0.2489, 0.1406, 0.0549], ["C", "2i", 0.2417, 0.4931, 0.5432], ["C", "2i", 0.2374, 0.3355, 0.5446], ["C", "2i", 0.3013, 0.4936, 0.1146], ["C", "2i", 0.347, 0.07, 0.2917], ["C", "2i", 0.3505, 0.7039, 0.2386], ["C", "2i", 0.3797, 0.0882, 0.1549], ["C", "2i", 0.428, 0.6603, 0.1104], ["H", "2i", 0.0151, 0.7903, 0.9854], ["H", "2i", 0.0879, 0.6311, 0.2206], ["H", "2i", 0.1579, 0.0898, 0.4347], ["H", "2i", 0.1206, 0.3583, 0.4921], ["H", "2i", 0.2126, 0.4146, 0.3038], ["H", "2i", 0.2206, 0.4741, 0.0517], ["H", "2i", 0.2299, 0.8226, 0.21], ["H", "2i", 0.244, 0.2663, 0.6511], ["H", "2i", 0.2717, 0.1603, 0.9475], ["H", "2i", 0.3325, 0.6998, 0.6264], ["H", "2i", 0.3457, 0.2573, 0.4964], ["H", "2i", 0.427, 0.3802, 0.1409], ["H", "2i", 0.4485, 0.0288, 0.37], ["H", "2i", 0.4358, 0.7191, 0.3001], ["H", "2i", 0.4408, 0.7662, 0.0449], ["H", "2i", 0.4455, 0.4517, 0.8651], ["H", "2i", 0.5067, 0.0626, 0.1268], ["O", "2i", 0.1351, 0.4892, 0.7598], ["O", "2i", 0.3203, 0.6321, 0.0341], ["N", "2i", 0.2865, 0.5866, 0.4486], ["N", "2i", 0.3175, 0.5702, 0.3237], ["F", "2i", 0.0394, 0.1061, 0.6498], ["F", "2i", 0.1571, 0.9745, 0.8572], ["F", "2i", 0.3104, 0.9289, 0.6871]], "relaxed_in": "r²SCAN+rVV10", "starting_structure": "a measured one from the Crystallography Open Database"}, "ground_state": {"method": "r²SCAN+rVV10", "program": "dft", "energy_above_hull_meV_per_atom": 311, "band_gap_eV": 2.53, "magnetic_order": "none"}, "notes_on_the_results": {"notes": ["Spin–orbit coupling doesn't change the gap in r²SCAN on this structure, and so is taken not to change HSE06's.", "The remaining notes are on the crystal's structure and ground state.", "Its volume ends 8% smaller than in the measured structure from which it began. The calculation leaves out thermal and zero-point expansion."]}, "run_times": {"this_property": ["HSE06 single point with band energies (80 atoms, 12 k-points, bands at 6 k-points): 41 s on 32 vCPUs (Intel Xeon).", "r²SCAN single point, 2 runs (80 atoms): 6 s (18 k-points) and 50 s (64 k-points) on 16 vCPUs.", "r²SCAN single point with band energies, 2 runs (80 atoms, 18 k-points): 7 s (bands at 14 k-points) and 33 s (bands at 64 k-points) on 16 vCPUs.", "r²SCAN+SOC single point with band energies (80 atoms, 18 k-points, with a search for the band edges over many further k-points): 20 s on 16 vCPUs (AMD EPYC).", "Together these used 53 vCPU-minutes.", "Of these, the runs added for a study of the band edges with spin–orbit coupling (methods run: r²SCAN, r²SCAN+SOC) used 31 vCPU-minutes.", "A calculation may also rest on runs that weren't added for it."]}}